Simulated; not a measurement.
{"formula": "Nb2Rh5Si", "space_group": "Pbam", "property": "electric field gradients and quadrupole couplings", "method": {"name": "r²SCAN", "program": "dft", "known_error": "In our tests on 74 crystals, 83 quadrupole couplings of various elements lay typically 10% from the measured ones, and within 25% four times in five, though small ones can be far off."}, "notes": ["The gradients are for atoms at rest. Vzz is the tensor's principal value of largest size. A coupling is the size of eQVzz/h, for the isotope's tabulated quadrupole moment Q (Stone, IAEA, INDC(NDS)-0833, 2021). A site's number counts its element's sites in the structure's order."], "caution": "Some of these results are doubtful; see the notes after them.", "values": {"sites": {"Nb": {"Vzz_1e21_V_per_m2": -1.93, "asymmetry": 0.94, "Vzz_axis": "at 49° to its shortest bond (to Rh)", "isotope": "93Nb", "quadrupole_coupling_size_MHz": 15.0, "highest_NQR_line_MHz": 2.31}, "Rh1": {"Vzz_1e21_V_per_m2": -4.91, "asymmetry": 0.92}, "Rh2": {"Vzz_1e21_V_per_m2": 2.11, "asymmetry": 0.72}, "Rh3": {"Vzz_1e21_V_per_m2": -4.66, "asymmetry": 0.69}, "Si": {"Vzz_1e21_V_per_m2": 2.83, "asymmetry": 0.51}}}, "structure": {"cell": {"a": 5.45, "b": 10.625, "c": 3.974}, "sites": [["Nb", "4g", 0.1762, 0.142, 0], ["Rh", "2b", 0, 0, 0.5], ["Rh", "4g", 0.1814, 0.3973, 0], ["Rh", "4h", 0.0695, 0.7399, 0.5], ["Si", "2d", 0, 0.5, 0.5]], "relaxed_in": "r²SCAN", "starting_structure": "a calculated one from the Alexandria database"}, "ground_state": {"method": "r²SCAN", "program": "dft", "energy_above_hull_meV_per_atom": 45, "magnetic_order": "none"}, "notes_on_the_results": {"notes": ["By Löwdin's projections, Nb's d orbitals hold 4.07 electrons, and dxy + dx²−y² − (dxz + dyz)/2 − dz² is −0.05, with z along the axis of Vzz. These counts move charge from anions to cations, so they compare only between sites with like neighbours, and to about 0.03 electron. A positive imbalance makes Vzz more positive, but uneven p orbitals, which aren't counted, often outweigh it.", "At Rh1, Rh2, Rh3 and Si, a coarser mesh of k-points may change the gradient by up to a quarter, or by 0.04 × 10²¹ V/m² where it is small.", "Where the asymmetry is near 1, Vzz's sign and axis say little."]}, "run_times": {"this_property": ["r²SCAN single point with electric field gradients, 2 runs (16 atoms): 18 s (400 k-points) and 29 s (768 k-points) on 16 vCPUs (Intel Xeon).", "r²SCAN single point (16 atoms, 400 k-points): 26 s on 16 vCPUs (Intel Xeon).", "Together these used 19 vCPU-minutes."]}}